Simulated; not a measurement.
{"formula": "LaWO4Cl", "space_group": "Pnma", "property": "spin–orbit splittings at the band edges", "method": {"name": "r²SCAN with spin–orbit coupling", "program": "dft", "known_error": "In our tests on 11 semiconductors with no atom heavier than tellurium, r²SCAN's split-off energies were typically 5% under the measured ones (in Carrier and Wei, arXiv:cond-mat/0403409), while its gaps are usually too narrow, and its spin splittings have had only one test against measurement (Sakano et al., arXiv:1205.3005)."}, "notes": ["The bands, and so the gap, were made self-consistent with spin–orbit coupling, with no atom moved.", "The crystal has an inversion, which with time reversal keeps every level twofold, so no band's spins are split.", "Coordinates of k are in the reciprocal axes of the conventional cell.", "The remaining notes are on the crystal's structure and ground state.", "A real form can lie above another if it is made at high pressure or temperature. DFT can also misrank two forms, as r²SCAN puts rutile above anatase, and hcp Co above bcc.", "In a wide-gap oxide of Ti, V, Nb, Ta, Mo or W, the gap in r²SCAN is typically 0 to 15% below the measured edge of absorption, by our tests."], "values": {"r²SCAN_gap_without_the_coupling_eV": 3.85, "r²SCAN_gap_with_the_coupling_eV": 3.81, "valence_top_at": "Γ", "conduction_bottom_at": "near k = (0, 0.08, 0)", "valence_spin_splitting_meV": 0, "valence_spin_splitting_coefficient_α_eV_Å": 0, "conduction_spin_splitting_meV": 0, "conduction_spin_splitting_coefficient_α_eV_Å": 0}, "structure": {"cell": {"a": 19.218, "b": 5.809, "c": 4.014}, "sites": [["La", "4c", 0.1025, 0.25, 0.2472], ["W", "4c", 0.3193, 0.25, 0.1816], ["O", "4c", 0.2285, 0.25, 0.257], ["O", "4c", 0.3233, 0.25, 0.7399], ["O", "8d", 0.1341, 0.0176, 0.7516], ["Cl", "4c", 0.4845, 0.25, 0.7523]], "relaxed_in": "r²SCAN", "starting_structure": "a calculated one from the Materials Project"}, "ground_state": {"method": "r²SCAN", "program": "dft", "energy_above_hull_meV_per_atom": 11, "magnetic_order": "none"}, "notes_on_the_results": {"notes": ["Without the coupling, neither edge is a threefold level that lies clear of the other bands, so no split-off energy is given.", "The remaining notes are on the crystal's structure and ground state.", "The crystal lies 11 meV per atom above another structure of this formula, one built by analogy with a form of LaMoO₄Cl, in space group P2_1/c."]}, "run_times": {"this_property": ["r²SCAN+SOC single point with band energies (28 atoms, 20 k-points, with a search for the band edges over many further k-points): 36 s on 16 vCPUs (AMD EPYC)."]}}